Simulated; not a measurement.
{"formula": "La3RuN", "space_group": "Pnma", "property": "electric field gradients and quadrupole couplings", "method": {"name": "r²SCAN", "program": "dft", "known_error": "In our tests on 74 crystals, 83 quadrupole couplings of various elements lay typically 10% from the measured ones, and within 25% four times in five, though small ones can be far off."}, "notes": ["The gradients are for atoms at rest. Vzz is the tensor's principal value of largest size. A coupling is the size of eQVzz/h, for the isotope's tabulated quadrupole moment Q (Stone, IAEA, INDC(NDS)-0833, 2021). A site's number counts its element's sites in the structure's order."], "caution": "Some of these results are doubtful; see the notes after them.", "structure": {"cell": {"a": 7.065, "b": 9.738, "c": 6.924}, "sites": [["La", "4c", 0.06, 0.25, 0.0959], ["La", "8d", 0.1825, 0.0556, 0.6836], ["Ru", "4c", 0.4335, 0.25, 0.9742], ["N", "4a", 0, 0, 0]], "relaxed_in": "r²SCAN", "starting_structure": "a guess, made by putting other elements into another crystal's structure, and relaxing or resizing it with learned potentials"}, "values": {"sites": {"La1": {"Vzz_1e21_V_per_m2": -26.9, "asymmetry": 0.6, "isotope": "139La", "quadrupole_coupling_size_MHz": 134, "highest_NQR_line_MHz": 27.6}, "La2": {"Vzz_1e21_V_per_m2": -26.5, "asymmetry": 0.53, "isotope": "139La", "quadrupole_coupling_size_MHz": 132, "highest_NQR_line_MHz": 27.5}, "Ru": {"Vzz_1e21_V_per_m2": -12.2, "asymmetry": 0.6, "isotope": "101Ru", "quadrupole_coupling_size_MHz": 135, "highest_NQR_line_MHz": 38.3}, "N": {"Vzz_1e21_V_per_m2": -0.4, "asymmetry": 0.47, "Vzz_axis": "towards a neighbouring La", "isotope": "14N", "quadrupole_coupling_size_MHz": 0.2, "highest_NQR_line_MHz": 0.173}}}, "ground_state": {"method": "r²SCAN", "program": "dft", "energy_above_hull_meV_per_atom": 16, "magnetic_order": "none"}, "notes_on_the_results": {"notes": ["By Löwdin's projections, N's p orbital along the axis of Vzz holds 1.37 electrons, and the two across it 1.37 each on average. These counts move charge from anions to cations, so they compare only between sites with like neighbours, and to about 0.03 electron. In our tests an imbalance of under 0.2 electron followed the gradient poorly.", "At La1, La2 and Ru, a coarser mesh of k-points may change the gradient by up to a quarter, or by 0.04 × 10²¹ V/m² where it is small."]}, "run_times": {"this_property": ["r²SCAN single point with electric field gradients, 2 runs (20 atoms): 18 s (200 k-points) and 29 s (392 k-points) on 16 vCPUs (AMD EPYC).", "r²SCAN single point (20 atoms, 200 k-points): 29 s on 16 vCPUs (AMD EPYC).", "Together these used 20 vCPU-minutes."]}}